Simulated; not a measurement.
{"formula": "BaSrIn6", "space_group": "Pmm2", "property": "electric field gradients and quadrupole couplings", "method": {"name": "r²SCAN", "program": "dft", "known_error": "In our tests on 74 crystals, 83 quadrupole couplings of various elements lay typically 10% from the measured ones, and within 25% four times in five, though small ones can be far off."}, "notes": ["The gradients are for atoms at rest. Vzz is the tensor's principal value of largest size. A coupling is the size of eQVzz/h, for the isotope's tabulated quadrupole moment Q (Stone, IAEA, INDC(NDS)-0833, 2021). A site's number counts its element's sites in the structure's order.", "Spin–orbit coupling is left out, which can move the gradients at and beside In. In our tests it moved some heavy elements' by next to nothing, and Bi's in Bi₂Se₃ by over half."], "caution": "Some of these results are doubtful; see the notes after them.", "structure": {"cell": {"a": 4.911, "b": 6.72, "c": 7.374}, "sites": [["Ba", "1a", 0, 0, 0], ["Sr", "1d", 0.5, 0.5, 0.1805], ["In", "1b", 0, 0.5, 0.8288], ["In", "1c", 0.5, 0, 0.3511], ["In", "2g", 0, 0.268, 0.4566], ["In", "2h", 0.5, 0.2362, 0.7219]], "relaxed_in": "r²SCAN", "starting_structure": "a calculated one from the Alexandria database"}, "values": {"sites": {"Ba": {"Vzz_1e21_V_per_m2": -3.96, "asymmetry": 0.4, "isotope": "137Ba", "quadrupole_coupling_size_MHz": 22.6, "highest_NQR_line_MHz": 11.6}, "Sr": {"Vzz_1e21_V_per_m2": -1.41, "asymmetry": 0.15, "isotope": "87Sr", "quadrupole_coupling_size_MHz": 10.4, "highest_NQR_line_MHz": 1.73}, "In1": {"Vzz_1e21_V_per_m2": -3.32, "asymmetry": 0.68, "Vzz_axis": "along c", "isotope": "115In", "quadrupole_coupling_size_MHz": 61.9, "highest_NQR_line_MHz": 9.92}, "In2": {"Vzz_1e21_V_per_m2": -3.57, "asymmetry": 0.58, "Vzz_axis": "along c", "isotope": "115In", "quadrupole_coupling_size_MHz": 66.6, "highest_NQR_line_MHz": 10.8}, "In3": {"Vzz_1e21_V_per_m2": 4.11, "asymmetry": 0.82, "Vzz_axis": "towards a neighbouring In", "isotope": "115In", "quadrupole_coupling_size_MHz": 76.8, "highest_NQR_line_MHz": 12.1}, "In4": {"Vzz_1e21_V_per_m2": 4.43, "asymmetry": 0.7, "Vzz_axis": "towards a neighbouring In", "isotope": "115In", "quadrupole_coupling_size_MHz": 82.7, "highest_NQR_line_MHz": 13.2}}}, "ground_state": {"method": "r²SCAN", "program": "dft", "energy_above_hull_meV_per_atom": 96, "magnetic_order": "none"}, "notes_on_the_results": {"notes": ["By Löwdin's projections, In2's p orbital along the axis of Vzz holds 0.72 electrons, and the two across it 0.66 each on average; In3's p orbital along the axis of Vzz holds 0.61 electrons, and the two across it 0.67 each on average; In4's p orbital along the axis of Vzz holds 0.59 electrons, and the two across it 0.66 each on average. These counts move charge from anions to cations, so they compare only between sites with like neighbours, and to about 0.03 electron. In our tests an imbalance of under 0.2 electron followed the gradient poorly.", "At Ba and Sr, a coarser mesh of k-points may change the gradient by up to a quarter, or by 0.04 × 10²¹ V/m² where it is small.", "Where the asymmetry is near 1, Vzz's sign and axis say little."]}, "run_times": {"this_property": ["r²SCAN single point with electric field gradients, 2 runs (8 atoms): 21 s (756 k-points) and 29 s (1,584 k-points) on 16 vCPUs.", "r²SCAN single point (8 atoms, 350 k-points): 26 s on 4 vCPUs (AMD EPYC).", "Together these used 15 vCPU-minutes."]}}